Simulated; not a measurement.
{"formula": "GeO2", "space_group": "P4_2/mnm", "property": "doping limits", "method": {"name": "r²SCAN supercells of the charged native defects, at one k-point, corrected for their size, and set against HSE06's band edges, with the energies of some that come near setting a limit from a larger supercell of 234 atoms", "program": "VASP 6.6.1, with our DFT code for the band edges and the permittivity, and pydefect 0.10.1 for the correction", "known_error": "Where two crystals' limits differed by 0.75 eV or more, the one with the lower value had reached the higher measured carrier density in 26 of 26 p-type pairs, mostly against three oxides, and 36 of 47 n-type ones, and in wide gaps the limits can be too hopeful by 0.7 eV or more."}, "notes": ["The limits are from vacancies of Ge and O; interstitial Ge and O; the antisites O on Ge and Ge on O. Net charges are in brackets, with any spin. With its electrons paired, each is taken at its usual charges, or, if it has none, at growing charges of both signs, up to one that is too great for it, and beyond 4 only as far as its ions' full charges lead. Unpaired electrons are tried where one of those states has a level for them. A listed state needn't be the defect's stable one anywhere in the gap, and at a high charge may include carriers that the host traps beside it. The supercell has 96 atoms, and its images lie 10.5 Å apart. There, at one mean-value k-point, away from Γ, VASP relaxed 40 defect structures with PBEsol, and then, with r²SCAN, each defect's best at each charge that it held. A relaxation stops, often at its first step in the second functional, once it is predicted to gain under 4 meV more in the first or 8 meV in the second, and that gain is counted. One that runs out of steps may have up to 50 meV left. The size correction (after Kumagai and Oba) uses a static permittivity of 10.4 to 14.1 by axis.", "A limit is the Fermi level at which the first of these native defects costs nothing, and says nothing of whether a dopant dissolves or is shallow.", "The remaining notes are on the crystal's structure and ground state.", "The gap in r²SCAN is typically 20 to 30% too narrow, by our tests."], "structure": {"cell": {"a": 4.411, "c": 2.87}, "sites": [["Ge", "2a", 0, 0, 0], ["O", "4f", 0.306, 0.306, 0]], "relaxed_in": "r²SCAN", "starting_structure": "a measured one from the Crystallography Open Database"}, "values": {"host_band_gap_eV": 3.73, "p_type_limit_above_valence_band_eV": 0.51, "n_type_limit_below_conduction_band_eV": null, "growth_for_these_limits": "the best for each doping"}, "ground_state": {"method": "r²SCAN", "program": "our DFT code", "energy_above_hull_meV_per_atom": 0, "magnetic_order": "none"}, "notes_on_the_results": {"notes": ["Aligned by the mean electrostatic potential, HSE06's valence-band top lies 0.93 eV below r²SCAN's, and its conduction-band bottom 0.32 eV above r²SCAN's, whose gap is 2.48 eV with the supercell's settings. The chemical potentials are bounded by the crystal's competing phases, calculated in our DFT code with r²SCAN at 0 K, and by O₂ at 1000 K and 1 bar, with free energies from CODATA and the NIST-JANAF tables. Any lower form of its own formula is ignored.", "With r²SCAN, VASP also relaxed the defects that come within 0.2 eV of setting the p-type limit in a larger supercell, of 234 atoms whose images lie 13.5 Å apart, and corrected them likewise. That changed their energies by −0.09 eV for the O vacancy (2+). The results include those changes, while the structures and the other defects' energies are the first cell's. The first cell alone gave a p-type limit of 0.46 eV. In our tests, doubling the cell once more moved such defects' pinning levels by 0.03 eV on average, either way, and by 0.16 at most.", "p-type limit: 0.51 eV, counted from the valence-band top into the gap. With the Fermi level there, the O vacancy (2+) costs nothing. This is in the growth that favours p-type doping most, with chemical potentials, counted from the elements at 0 K, of −3.25 eV for Ge and −1.10 eV for O, in equilibrium with O₂ gas at 1000 K and 1 bar.", "In that growth, with the Fermi level at the valence-band top, the formation energies, in the order in which the donors would pin it, are −1.01 eV for the O vacancy (2+), −0.85 eV for interstitial Ge (4+), 1.49 eV for Ge on O (4+), 1.95 eV for interstitial Ge (3+, spin 1/2), 3.24 eV for Ge on O (3+, spin 1/2), 1.56 eV for the O vacancy (+, spin 1/2), 3.96 eV for interstitial Ge (2+), 5.51 eV for Ge on O (2+), 8.68 eV for Ge on O (+, spin 1/2) and 9.58 eV for O on Ge (+, spin 1/2). Around the O vacancy (2+), its 3 nearest Ge (at first 1.88 to 1.91 Å away) move about 0.25 Å outwards.", "n-type limit: not settled, since a calculation gave no energy for interstitial O (2−), which might pin first. The structures that did settle put it at −1.21 eV or more, counted from the conduction-band bottom into the gap. Only with the Fermi level at that value would the Ge vacancy (4−) cost nothing. This is with chemical potentials, counted from the elements at 0 K, of 0.00 eV for Ge and −2.73 eV for O, in equilibrium with elemental Ge.", "In that growth, with the Fermi level at the conduction-band bottom, the formation energies, in the order in which the acceptors would pin it, are 4.83 eV for the Ge vacancy (4−), 6.13 eV for the Ge vacancy (3−, spin 1/2), 10.87 eV for O on Ge (4−), 10.68 eV for O on Ge (3−, spin 1/2), 11.48 eV for O on Ge (2−) and 12.96 eV for O on Ge (−, spin 1/2). Where a defect costs more at a greater charge, by these energies it never takes that charge with the Fermi level in the gap. Around the Ge vacancy (4−), its 6 nearest O (at first 1.88 to 1.91 Å away) move about 0.1 Å outwards.", "HSE06 often falls short in a gap this wide. DD-RSH-CAM, a hybrid whose exact exchange follows the crystal's screening in r²SCAN, puts the band edges 5.1 eV apart, by our DFT code and without spin–orbit coupling. In oxides that is often 0.5 eV or more too wide. With its edges in place of HSE06's, the same defects would give a p-type limit of 1.58 eV. In our tests on four oxides and nitrides, published n-type limits lay within about 0.2 eV of DD-RSH-CAM's, and three p-type ones between the two hybrids'.", "O on Ge (2+), Ge on O (6+) and Ge on O (5+) are left out, since each doesn't hold that charge here, and takes electrons from the valence band or from distant atoms. O on Ge (6−), O on Ge (5−), Ge on O (2−) and Ge on O (−) are left out, since each doesn't hold that charge here, and gives electrons to the conduction band or to distant atoms. Whether a defect holds a charge was tested only in PBEsol or r²SCAN, so a state that is left out might be held with the Fermi level between r²SCAN's band edge and HSE06's. The p-type limit lies beyond r²SCAN's own band edge, so such a state could pin the Fermi level sooner."]}, "run_times": {"this_property": ["Our DFT code, r²SCAN single point (6 atoms, 160 k-points): 4 s on 4 vCPUs (AMD EPYC).", "Our DFT code, HSE06 single point (6 atoms, 200 k-points): 10 s on 16 vCPUs (AMD EPYC).", "Our DFT code, r²SCAN single point with band energies (6 atoms, 490 k-points, bands at 4 k-points): 6 s on 4 vCPUs (AMD EPYC).", "Our DFT code, r²SCAN DFPT Γ-point phonons, permittivity and Born charges with their ground state (6 atoms, 250 k-points, 250-point k-mesh for the density and further k-points of its own for the field's response): 24 s on 4 vCPUs (AMD EPYC).", "pydefect, finite-size charge corrections, 56 runs: 1 to 3 s each on 4 vCPUs, summing to 2.2 min.", "Our DFT code, r²SCAN DFPT permittivity and Born charges with their ground state (6 atoms, 250 k-points, 250-point k-mesh for the density and further k-points of its own for the field's response): 16 s on 4 vCPUs (Intel Xeon).", "Our DFT code, RPA@r²SCAN dielectric matrix at one q-point with its ground state (6 atoms, 8 k-points, 501 empty bands, 150 eV screening cutoff): 3 s on 4 vCPUs (AMD EPYC).", "Our DFT code, DD-RSH-CAM single point (6 atoms, 200 k-points): 9 s on 16 vCPUs (AMD EPYC).", "Its runs, timed or not, include those on the perfect crystal, and any on an element, but not those behind its hull of competing phases."]}}